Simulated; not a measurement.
{"formula": "C18H32Cl2N2O4", "space_group": "P-1", "property": "band gap under pressure", "method": {"name": "r²SCAN+rVV10, from cells of slightly less and more volume with the shape and atoms relaxed, at 0 K", "program": "dft", "known_error": "In our tests of r²SCAN on nine mostly stiff crystals without moments, the gap's dE/d ln V was on average 1.0 eV from the measured one and its dE/dP 7 meV per GPa, though a soft crystal's error per GPa can be many times that."}, "notes": ["Its molecules, chains or layers are only weakly bound to one another, so the modulus, and any slope per GPa, is rough."], "caution": "Some of these results are doubtful; see the notes after them.", "structure": {"cell": {"a": 7.435, "b": 8.564, "c": 9.1, "alpha": 64.23, "beta": 70.62, "gamma": 81.43}, "sites": [["C", "2i", 0.0435, 0.1752, 0.3672], ["C", "2i", 0.0509, 0.2673, 0.9064], ["C", "2i", 0.1325, 0.865, 0.4722], ["C", "2i", 0.1442, 0.7598, 0.0969], ["C", "2i", 0.1604, 0.0375, 0.3478], ["C", "2i", 0.1894, 0.3489, 0.591], ["C", "2i", 0.3014, 0.1837, 0.6017], ["C", "2i", 0.3433, 0.5321, 0.8441], ["C", "2i", 0.3582, 0.4247, 0.7452], ["H", "2i", 0.0395, 0.3191, 0.9995], ["H", "2i", 0.0459, 0.3423, 0.5872], ["H", "2i", 0.1329, 0.1468, 0.9401], ["H", "2i", 0.0942, 0.5138, 0.7119], ["H", "2i", 0.139, 0.8326, 0.1711], ["H", "2i", 0.2156, 0.636, 0.1486], ["H", "2i", 0.2242, 0.0688, 0.7062], ["H", "2i", 0.2324, 0.8323, 0.9663], ["H", "2i", 0.2581, 0.4608, 0.4771], ["H", "2i", 0.2658, 0.4658, 0.9794], ["H", "2i", 0.2757, 0.657, 0.788], ["H", "2i", 0.3257, 0.1698, 0.483], ["H", "2i", 0.4248, 0.2987, 0.7985], ["H", "2i", 0.4406, 0.1859, 0.6163], ["H", "2i", 0.4418, 0.4935, 0.613], ["H", "2i", 0.487, 0.5579, 0.8351], ["O", "2i", 0.0715, 0.3313, 0.2652], ["O", "2i", 0.2379, 0.7406, 0.4635], ["N", "2i", 0.1683, 0.3944, 0.7378], ["Cl", "2i", 0.3645, 0.0837, 0.1715]], "relaxed_in": "r²SCAN+rVV10", "starting_structure": "a measured one from the Crystallography Open Database"}, "values": {"gap_slope_with_pressure_meV_per_GPa": -30.8, "gap_slope_with_log_volume_eV": 0.4, "least_direct_gap_slope_with_log_volume_eV": 0.4, "hydrostatic_bulk_modulus_GPa": 12.9}, "ground_state": {"method": "r²SCAN+rVV10", "program": "dft", "energy_above_hull_meV_per_atom": 180, "band_gap_eV": 1.83, "magnetic_order": "none"}, "notes_on_the_results": {"notes": ["With 2% less and more volume (steps of 0.02 in ln V), and the shape and atoms relaxed, the pressure changes by +0.28 and −0.24 GPa, which is a bulk modulus of 12.9 GPa. Each 1% of volume changes a by 0.34%, b by 0.33% and c by 0.40%, and the angles too.", "The r²SCAN+rVV10 gap changes by −9 meV when squeezed and by +7 meV when stretched, so dE/d ln V is 0.40 eV and dE/dP is −30.8 meV per GPa.", "The gap stays direct, so the least direct gap has nearly the same slope.", "A slope of under 1 eV in the volume is within the method's error, so even its sign is unsure.", "The remaining notes are on the crystal's structure and ground state.", "Its volume ends 5% smaller than in the measured structure from which it began. The calculation leaves out thermal and zero-point expansion.", "In our tests on crystals of molecules, so narrow a gap in r²SCAN+rVV10 was typically 25 to 40% narrower than HSE06's, which may itself be too narrow."]}, "run_times": {"this_property": ["r²SCAN+rVV10 relaxation in a fixed cell, 11 runs (58 atoms, 80 k-points): from 16 s (1 step) to 79 s (7 steps) on 16 vCPUs, summing to 8.4 min.", "r²SCAN+rVV10 single point with band energies, 3 runs (58 atoms, 3×3×3 k-mesh, bands at 79 k-points): 11 to 29 s each on 16 vCPUs, summing to 58 s.", "Together these used 2.5 vCPU-hours."]}}